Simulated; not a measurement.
{"formula": "ZrTaVO6", "space_group": "P4_2nm", "property": "Bader charges", "method": {"name": "r²SCAN+U (U = 1 eV on V), with Bader's analysis of the density", "program": "our DFT code", "known_error": "In our tests on over 100 crystals, our DFT code's and VASP's mean charges of an element differed by 0.01 e in the median, and by about 0.3 e at most, in perchlorates, where our DFT code's match a calculation with all the electrons."}, "notes": ["A Bader charge is not an oxidation state: in a salt it's usually smaller, and in an alloy it also counts how the atoms share the space.", "Our own script averages the atoms' charges, and gives any maximum of the density on a bond between two like atoms of a non-metal or metalloid to those atoms.", "The values leave out spin–orbit coupling.", "The remaining notes are on the crystal's structure and ground state.", "In our tests on oxides, the gap in r²SCAN with a U missed measured ones by 0.5 eV on average, and was about as often too wide as too narrow.", "r²SCAN+U can choose the wrong magnetic order, or give one to a crystal that really has none."], "caution": "The crystal's structure or ground state is in some doubt; see the notes after the results.", "values": {"mean_charges_e": {"Zr": 2.71, "Ta": 3.05, "V": 2.01, "O": -1.3}, "mean_basin_volumes_Å3": {"Zr": 10.0, "Ta": 9.0, "V": 8.1, "O": 13.0}}, "structure": {"cell": {"a": 4.743, "c": 9.355}, "sites": [["Zr", "2a", 0, 0, 0], ["Ta", "2a", 0, 0, 0.3367], ["V", "2a", 0, 0, 0.67], ["O", "4c", 0.1898, 0.1898, 0.4998], ["O", "4c", 0.1983, 0.1983, 0.1783], ["O", "4c", 0.2034, 0.2034, 0.8324]], "relaxed_in": "r²SCAN+U (U = 1 eV on V)", "starting_structure": "a calculated one from the Alexandria database"}, "ground_state": {"method": "r²SCAN+U", "program": "our DFT code", "energy_above_hull_meV_per_atom": 35, "magnetic_order": "antiferromagnetic", "kind_of_order_is_decided_in_this_method": false}, "notes_on_the_results": {"notes": ["The remaining notes are on the crystal's structure and ground state.", "The magnetic order is undecided, since the lowest states are too close to rank with confidence.", "The gap depends on the order: in r²SCAN+U and on the same k-points, another state, with a net moment of 2.0 μB per formula unit, has a gap that is 0.09 eV narrower."]}, "run_times": {"this_property": ["Our DFT code, r²SCAN+U single point with Bader charges (36 atoms, 96 k-points, spin-polarised): 2.4 min on 16 vCPUs (AMD EPYC)."]}}